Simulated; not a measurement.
{"formula": "V5PdPt4", "space_group": "P4/mmm", "property": "electric field gradients and quadrupole couplings", "method": {"name": "r²SCAN", "program": "dft", "known_error": "In our tests on 74 crystals, none a known magnet or with a U, 83 quadrupole couplings lay typically 10% from the measured ones, but small ones can be far off, and in four salts with nearly degenerate d orbitals Fe's Mössbauer splittings were mostly 1.6 to 3 times too large."}, "notes": ["Spin–orbit coupling is left out, which can move the gradients at and beside Pt. In our tests it moved some heavy elements' by next to nothing, and Bi's in Bi₂Se₃ by over half.", "The gradients are those of the magnetic state, whose order, uneven filling of the orbitals or slight distortion can give a site a gradient or an asymmetry that the structure's symmetry forbids.", "The remaining notes are on the crystal's structure and ground state.", "r²SCAN can give a metal moments that are too large, or that the real one lacks, and can choose the wrong order."], "caution": "Some of these results are doubtful; see the notes after them.", "values": {"sites": null}, "structure": {"cell": {"a": 2.706, "c": 19.398}, "sites": [["V", "1a", 0, 0, 0], ["V", "2g", 0, 0, 0.1998], ["V", "2g", 0, 0, 0.3996], ["Pd", "1d", 0.5, 0.5, 0.5], ["Pt", "2h", 0.5, 0.5, 0.0999], ["Pt", "2h", 0.5, 0.5, 0.2999]], "relaxed_in": "r²SCAN", "starting_structure": "a calculated one from the Alexandria database"}, "ground_state": {"method": "r²SCAN", "program": "dft", "energy_above_hull_meV_per_atom": 52, "magnetic_order": "antiferromagnetic"}, "notes_on_the_results": {"notes": ["The gradients are for atoms at rest. Vzz is the tensor's principal value of largest size, in 10²¹ V/m², and η its asymmetry. A site's number counts its element's sites in the structure's order. None is given as a value, since a gradient at Pt didn't settle.", "The gradient at Pt1 didn't settle, since its Vzz of about −1.25 changes by 0.35 on a coarser mesh of k-points.", "At Pt2, Vzz = −1.01 along c and η = 0. A coarser mesh of k-points changes it by 15%.", "By Löwdin's projections, Pt2's d orbitals hold 8.87 electrons, and dxy + dx²−y² − (dxz + dyz)/2 − dz² is −0.02, with z along the axis of Vzz. These counts move charge from anions to cations, so they compare only between sites with like neighbours, and to about 0.03 electron. A positive imbalance makes Vzz more positive, but uneven p orbitals, which aren't counted, often outweigh it.", "Vzz at other sites: V1 +2.43, V2 +2.24, V3 +2.11, Pd +0.44.", "At another element's site that isn't called unsure, a coarser mesh of k-points may change the gradient by up to a quarter, or by 0.04 × 10²¹ V/m² where it is small."]}, "run_times": {"this_property": ["r²SCAN single point with electric field gradients, 2 runs (20 atoms, spin-polarised, 800 eV cutoff): 50 s (324 k-points) and 84 s (676 k-points) on 16 vCPUs (AMD EPYC).", "r²SCAN single point (20 atoms, 324 k-points, spin-polarised): 37 s on 16 vCPUs (AMD EPYC).", "Together these used 46 vCPU-minutes."]}}